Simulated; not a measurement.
{"formula": "Ti7W6O30", "space_group": "P1", "property": "relaxed structure and formation energy", "method": {"name": "r²SCAN+U (U = 1.4 eV on Ti and 3 eV on W)", "program": "dft", "known_error": "On oxides and halides with a U in our tests, it missed measured formation enthalpies by 0.03 eV per atom and volumes by 1% on average. Its competing phases and elements may have used one too. Put on one zero, their energies agreed within 0.13 meV per atom in nine of ten, but about one magnetic run in fifty ended in another state."}, "notes": ["A learned potential took the relaxation's first steps, and DFT finished it. No distortion of lower symmetry was looked for, except any that an order of spins or orbitals brings, so the crystal may be unstable against one.", "The values with spin–orbit coupling rest on a further run, with no atom moved and the spins started along c. All the others leave it out.", "The hull is built from a list of measured and predicted phases of these elements, in the same method. Most of those were relaxed by a learned potential and then loosely by DFT, which in a few left the potential's cell as it was.", "The energies of the metals with a U, and of O₂, F₂ and Cl₂, each have a shift that is fitted to measured formation enthalpies.", "A label such as Ti1 counts that element's sites, in the structure's order.", "The formation energy is relative to Ti's fitted energy, W's fitted energy and O₂'s fitted energy.", "The formation energy isn't corrected for spin–orbit coupling.", "The magnetic orders were compared without spin–orbit coupling, which is strong on W, and can change which is lowest.", "r²SCAN+U can choose the wrong magnetic order, or give one to a crystal that really has none.", "With a U, an order of the d orbitals can distort a crystal far more than it really does."], "caution": "Some of these results are doubtful; see the notes after them.", "values": {"formation_energy_eV_per_atom": -2.65, "energy_above_hull_meV_per_atom": 68, "band_gap_eV": 0.0, "states_at_fermi_level_per_eV_per_atom": 0.011, "unenhanced_sommerfeld_coefficient_mJ_per_K2_per_mol_of_atoms": 0.03, "density_g_per_cm3": 6.03, "volume_Å3_per_atom": 12.29, "magnetic_order": "ferrimagnetic", "kind_of_order_is_decided_in_this_method": false, "net_moment_μB_per_formula_unit": 0.5, "band_gap_with_spin_orbit_eV": 0.0, "states_at_fermi_level_with_spin_orbit_per_eV_per_atom": 0.012, "dimensions_of_bonding": 3, "is_polar": true, "nearest_neighbours_Å": {"W–O": 1.78, "Ti–O": 1.82}, "neighbours": {"Ti1, Ti3, Ti8 and Ti10": "6 O (3 at 1.84 to 1.87 and 3 at 2.09 to 2.12 Å)", "Ti2 and Ti9": "6 O (3 at 1.84 to 1.87 and 3 at 2.13 to 2.19 Å) [TiO₆ octahedron, uneven bonds, angles 78 to 99°]", "Ti4, Ti5, Ti7, Ti11, Ti12 and Ti14": "6 O at 1.82 to 2.20 Å [TiO₆ octahedron, uneven bonds, angles 75 to 108°]", "Ti6 and Ti13": "6 O at 1.94 to 1.96 Å [TiO₆ octahedron, angles 80 to 94°]", "W1": "6 O (4 at 1.96 and 2 at 2.00 Å) [WO₆ octahedron, angles 87 to 93°]", "W2 and W9": "6 O at 1.97 to 2.12 Å [WO₆ octahedron, angles 84 to 97°]", "W3, W4, W7, W11 and W12": "6 O at 1.78 to 2.10 Å [WO₆ octahedron, uneven bonds, angles 75 to 99°]", "W5, W6, W8 and W10": "6 O (3 at 1.80 to 1.82 and 3 at 2.04 to 2.10 Å) [WO₆ octahedron, uneven bonds, angles 75 to 97°]", "O1, O2, O5, O6, O8, O14, O15, O24 to O26, O30 to O32, O35 to O38, O44, O45, O54 to O56 and O60": "2 Ti (1 at 1.82 to 1.89 and 1 at 2.07 to 2.20 Å) and 1 W at 2.00 to 2.11 Å", "O3, O27, O57 and O58": "2 W (1 at 1.78 to 1.79 and 1 at 2.00 to 2.03 Å) (144 to 149° apart)", "O4, O9, O11, O34, O39 and O41": "1 W at 1.80 to 1.81 Å and 1 Ti at 1.94 to 1.95 Å (W–O–Ti 144 to 145°)", "O7, O10, O17, O22, O40, O47 and O52": "2 Ti at 1.86 to 2.09 Å and 1 W at 2.01 to 2.12 Å", "O12, O13, O18 to O21, O28, O33, O42, O43 and O48 to O51": "2 W at 1.80 to 1.99 Å (144 to 153° apart)", "O16, O23, O29, O46, O53 and O59": "3 Ti at 1.85 to 2.12 Å"}, "shortest_distances_of_other_pairs_Å": {"Ti–Ti": 2.82, "Ti–W": 2.91, "W–W": 3.61}, "lowest_mixture_of_other_formulas": [{"formula": "TiO2", "space_group": "I4_1/amd", "share_of_atoms": 0.488, "formation_energy_eV_per_atom": -3.301, "structure_is_from": "the Materials Project"}, {"formula": "W17O47", "space_group": "P2/m", "share_of_atoms": 0.458, "formation_energy_eV_per_atom": -2.182, "structure_is_from": "the Materials Project"}, {"formula": "WO2", "space_group": "P4_2/mnm", "share_of_atoms": 0.054, "formation_energy_eV_per_atom": -1.988, "structure_is_from": "the Materials Project"}], "energy_above_that_mixture_meV_per_atom": 68}, "structure": {"cell": {"a": 5.133, "b": 8.924, "c": 23.068, "alpha": 90.03, "beta": 90.24, "gamma": 90.04}, "sites": [["Ti", "1a", 0, 0, 0], ["Ti", "1a", 0, 0.0005, 0.6801], ["Ti", "1a", 0.0003, 0.6697, 0.9692], ["Ti", "1a", 0.0084, 0.9928, 0.2695], ["Ti", "1a", 0.4969, 0.1686, 0.7055], ["Ti", "1a", 0.4981, 0.503, 0.8777], ["Ti", "1a", 0.4994, 0.1627, 0.2947], ["Ti", "1a", 0.5004, 0.1697, 0.9693], ["Ti", "1a", 0.4997, 0.4997, 0.6805], ["Ti", "1a", 0.5002, 0.5, 0.9999], ["Ti", "1a", 0.508, 0.4944, 0.27], ["Ti", "1a", 0.9963, 0.6699, 0.7059], ["Ti", "1a", 0.9984, 0.0031, 0.8778], ["Ti", "1a", 0.9995, 0.6616, 0.2951], ["W", "1a", 0.0003, 0.3306, 0.4876], ["W", "1a", 0.0034, 0.3301, 0.1891], ["W", "1a", 0.0035, 0.9991, 0.3958], ["W", "1a", 0.4966, 0.1638, 0.0985], ["W", "1a", 0.4971, 0.8353, 0.7917], ["W", "1a", 0.4996, 0.1647, 0.5786], ["W", "1a", 0.5, 0.8306, 0.4875], ["W", "1a", 0.501, 0.4965, 0.3966], ["W", "1a", 0.5041, 0.8299, 0.1888], ["W", "1a", 0.9972, 0.3349, 0.7915], ["W", "1a", 0.9968, 0.6623, 0.5793], ["W", "1a", 0.9971, 0.6634, 0.0984], ["O", "1a", 0.0783, 0.8257, 0.6418], ["O", "1a", 0.0916, 0.8223, 0.035], ["O", "1a", 0.0998, 0.1606, 0.4358], ["O", "1a", 0.1097, 0.1732, 0.8313], ["O", "1a", 0.1674, 0.4884, 0.2389], ["O", "1a", 0.1759, 0.8236, 0.2385], ["O", "1a", 0.1781, 0.1592, 0.2395], ["O", "1a", 0.1856, 0.5455, 0.0352], ["O", "1a", 0.1877, 0.4725, 0.8307], ["O", "1a", 0.1908, 0.5492, 0.6413], ["O", "1a", 0.1983, 0.8619, 0.8313], ["O", "1a", 0.2041, 0.4596, 0.4357], ["O", "1a", 0.2113, 0.8651, 0.4369], ["O", "1a", 0.2197, 0.1304, 0.6411], ["O", "1a", 0.2238, 0.1374, 0.0355], ["O", "1a", 0.2773, 0.0326, 0.9345], ["O", "1a", 0.2842, 0.0267, 0.3337], ["O", "1a", 0.2875, 0.7036, 0.5386], ["O", "1a", 0.3012, 0.2959, 0.5385], ["O", "1a", 0.303, 0.6945, 0.1364], ["O", "1a", 0.3045, 0.3034, 0.1374], ["O", "1a", 0.3126, 0.6133, 0.3333], ["O", "1a", 0.3136, 0.6261, 0.9339], ["O", "1a", 0.3152, 0.3348, 0.7349], ["O", "1a", 0.3369, 0.6774, 0.7353], ["O", "1a", 0.3378, 0.9949, 0.7351], ["O", "1a", 0.389, 0.001, 0.1366], ["O", "1a", 0.4018, 0.001, 0.5369], ["O", "1a", 0.4051, 0.3481, 0.934], ["O", "1a", 0.419, 0.3341, 0.3339], ["O", "1a", 0.5795, 0.3258, 0.6416], ["O", "1a", 0.5913, 0.3224, 0.0351], ["O", "1a", 0.5993, 0.6602, 0.4381], ["O", "1a", 0.6097, 0.6733, 0.8314], ["O", "1a", 0.6678, 0.9884, 0.2387], ["O", "1a", 0.6758, 0.3237, 0.239], ["O", "1a", 0.6782, 0.659, 0.2392], ["O", "1a", 0.6856, 0.0456, 0.0353], ["O", "1a", 0.6871, 0.9728, 0.831], ["O", "1a", 0.691, 0.048, 0.6416], ["O", "1a", 0.6988, 0.362, 0.8311], ["O", "1a", 0.6991, 0.3652, 0.4368], ["O", "1a", 0.7128, 0.9577, 0.4365], ["O", "1a", 0.7178, 0.6313, 0.6415], ["O", "1a", 0.7239, 0.6372, 0.0355], ["O", "1a", 0.7771, 0.5326, 0.9345], ["O", "1a", 0.7827, 0.5276, 0.3341], ["O", "1a", 0.7888, 0.796, 0.5383], ["O", "1a", 0.7963, 0.2019, 0.5394], ["O", "1a", 0.8022, 0.1948, 0.1366], ["O", "1a", 0.8054, 0.8034, 0.1372], ["O", "1a", 0.8122, 0.1119, 0.3336], ["O", "1a", 0.8138, 0.1263, 0.9341], ["O", "1a", 0.8149, 0.8349, 0.7353], ["O", "1a", 0.8372, 0.4949, 0.7348], ["O", "1a", 0.8377, 0.1776, 0.7351], ["O", "1a", 0.8892, 0.501, 0.1366], ["O", "1a", 0.9011, 0.5006, 0.5393], ["O", "1a", 0.9048, 0.8482, 0.9341], ["O", "1a", 0.9204, 0.8341, 0.3337]], "relaxed_in": "r²SCAN+U (U = 1.4 eV on Ti and 3 eV on W)", "before_relaxation": {"source": "a calculated one from the Materials Project", "space_group": "P3", "cell": {"a": 5.236, "c": 23.463}, "sites": [["Ti", "1a", 0, 0, 0], ["Ti", "1a", 0, 0, 0.1217], ["Ti", "1a", 0, 0, 0.32], ["Ti", "1a", 0, 0, 0.7301], ["Ti", "1b", "1/3", "2/3", 0.0306], ["Ti", "1b", "1/3", "2/3", 0.2936], ["Ti", "1b", "1/3", "2/3", 0.7046], ["W", "1a", 0, 0, 0.6057], ["W", "1b", "1/3", "2/3", 0.4191], ["W", "1b", "1/3", "2/3", 0.9022], ["W", "1c", "2/3", "1/3", 0.2089], ["W", "1c", "2/3", "1/3", 0.5125], ["W", "1c", "2/3", "1/3", 0.8098], ["O", "3d", 0.0004, 0.4227, 0.4625], ["O", "3d", 0.0735, 0.3113, 0.065], ["O", "3d", 0.0831, 0.3199, 0.665], ["O", "3d", 0.0938, 0.7395, 0.9643], ["O", "3d", 0.0985, 0.7506, 0.3591], ["O", "3d", 0.3348, 0.244, 0.5621], ["O", "3d", 0.3365, 0.2694, 0.1682], ["O", "3d", 0.3367, 0.3286, 0.7593], ["O", "3d", 0.3547, 0.013, 0.2651], ["O", "3d", 0.3941, 0.0023, 0.8626]]}}, "notes_on_the_results": {"notes": ["The states at the Fermi level are averaged over about 0.1 eV. The mesh of k-points doesn't resolve so few, so they and the Sommerfeld coefficient are only rough.", "The crystal's relaxation began in space group P3 with 43 atoms in the primitive cell, and didn't keep that symmetry.", "Through its 6 O, each Ti shares faces with 0 to 1 Ti and 0 to 1 W, edges with 0 to 3 Ti, and corners with 0 to 3 Ti (Ti–O–Ti 146 to 147°) and 0 to 6 W. Through its 6 O, each W shares a face with 0 to 1 Ti, and corners with 0 to 9 Ti and 0 to 6 W (W–O–W 144 to 153°).", "The TiO₂ in the mixture lies 8 meV per atom below its usual form, which is in space group P4_2/mnm (COD 9001681).", "No other structure of this formula was found to lie lower.", "The magnetic order is undecided, since the lowest states are too close to rank with confidence.", "Against the structure on which the magnetic orders were first compared, the lowest one's relaxation shifts atoms by up to 0.09 Å.", "The magnetic order is in doubt, since the runs that ranked the orders may have filled the orbitals differently.", "Occupations of the d shells' natural orbitals, out of 1 for each spin, with U = 1.4 eV on Ti and 3 eV on W: Ti1, 0.28, 0.27, 0.19 × 2, 0.16 in both spins; Ti10, 0.28, 0.27, 0.19 × 2, 0.16 in both spins; Ti13, 0.29 × 2, 0.17, 0.15 × 2 in both spins; Ti6, 0.29 × 2, 0.17, 0.15 × 2 in both spins. Other sites are left out.", "The electrons with a U may settle in several states, and this is the lowest that a search found in this cell. The orbitals with a U have less symmetry than the starting structure, and the atoms were free to follow.", "Its Fermi level lies about 1.0 eV above a gap of about 1.6 eV, with 8 electrons between them for every 86 atoms.", "The crystal comes out as a metal with its U, which suits insulators: a U favours moments, and an order of charges or orbitals that would open a gap can be missed."]}, "run_times": {"relaxation_and_ground_state": ["The learned potential PET-MAD, first guess at the structure, which DFT may not use (43 atoms): 27 s on 4 vCPUs (AMD EPYC).", "r²SCAN+U single point, 39 runs: from 21 s (43 atoms, 75 k-points, light settings) to 6.2 min (86 atoms, 35 k-points, spin-polarised, light settings) on 16 vCPUs, summing to 82 min.", "r²SCAN+U single point (86 atoms, 150 k-points, spin-polarised): 36 min on 32 vCPUs (Intel Xeon).", "r²SCAN+U search for the lowest filling of the orbitals (43 atoms, 9 k-points, spin-polarised, light settings): 27 min on 4 vCPUs (AMD EPYC).", "r²SCAN+U search for the lowest filling of the orbitals, 2 runs (spin-polarised, light settings): 2.6 min (86 atoms, 6 k-points) and 4.2 min (43 atoms, 9 k-points) on 16 vCPUs (AMD EPYC).", "r²SCAN+U single point, 24 runs (spin-polarised): from 88 s (43 atoms, 75 k-points, light settings) to 48 min (86 atoms, 48 k-points, light settings) on 16 vCPUs (AMD EPYC), summing to 2.6 h.", "r²SCAN+U single point (86 atoms, 48 k-points, spin-polarised): 33 min on 32 vCPUs (AMD EPYC).", "r²SCAN+U relaxation, with its SCF unconverged (43 atoms, 128 k-points, spin-polarised, 4 steps): 25 min on 16 vCPUs (AMD EPYC).", "r²SCAN+U relaxation (43 atoms, 128 k-points, spin-polarised, 12 steps): 65 min on 32 vCPUs (AMD EPYC).", "r²SCAN+U relaxation (43 atoms, 98 k-points, 12 steps): 11 min on 16 vCPUs (AMD EPYC).", "r²SCAN+U relaxation, 4 runs: from 5.7 min (43 atoms, 84 k-points, 16 steps) to 73 min (86 atoms, 48 k-points, spin-polarised, 14 steps) on 16 vCPUs (AMD EPYC), summing to 1.8 h.", "r²SCAN+U relaxation, 3 runs (spin-polarised): from 8.0 min (43 atoms, 200 k-points, 6 steps) to 59 min (86 atoms, 150 k-points, 7 steps) on 32 vCPUs, summing to 91 min.", "r²SCAN+U single point with band energies (86 atoms, 150 k-points, bands at 121 k-points, spin-polarised): 19 min on 32 vCPUs (AMD EPYC).", "r²SCAN+U single point with density of states (86 atoms, 18 k-points, 144-point k-mesh for the density of states, spin-polarised): 6.7 min on 16 vCPUs (AMD EPYC).", "r²SCAN+U+SOC single point with density of states (86 atoms, 18 k-points, 144-point k-mesh for the density of states): 7.0 h on 32 vCPUs (Intel Xeon).", "Together these used 462 vCPU-hours."]}}